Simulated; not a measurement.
{"series": "One O atom in each repeat of the asymmetric 52.2° boundary (3 -4 0)/(2 -11 10) (Σ75) of W (bcc)", "what_changes": "its site, of which the three lowest are chosen and the rest sampled", "about": "These values are gathered from the members' own records, and the series may have further members that aren't given here. A pair of members is compared in the methods that have both. The methods disagree on it if two put it in opposite orders, each by more than any stated margin, and it's otherwise too close to tell if one is within that margin. Signs are counted likewise. A percentage is null where the mean size is within the margin. Agreement between methods doesn't show that they're right.", "quantities": [{"quantity": "the added specific resistance at 300 K, in fΩ m²", "methods_and_checks": ["Plane-wave DFT, of one flat boundary in a small repeat, which r²SCAN relaxed from learned potentials' proposals. Clean, it has about 1.6 fΩ m² in r²SCAN. A resistance is from the Landauer transmission, and leaves out the perfect crystals' ballistic one. We found no usable measurement of what a known amount of an impurity adds to a boundary's resistance. On elemental metals' clean boundaries this method missed its lab check, as in earlier studies, since real polycrystals resisted up to several times as much. These energies haven't been compared with measurements."], "members": [{"member": "number 1 of a learned potential's 117 sites", "r²SCAN": -0.006, "PBEsol": 0.004, "LAK": -0.038}, {"member": "number 2 of a learned potential's 117 sites", "r²SCAN": 0.015, "PBEsol": 0.03, "LAK": -0.046}, {"member": "number 3 of a learned potential's 117 sites", "r²SCAN": -0.003, "PBEsol": 0.007, "LAK": -0.052}, {"member": "number 15 of a learned potential's 117 sites", "r²SCAN": 0.006, "PBEsol": 0.013, "LAK": -0.038}, {"member": "number 38 of a learned potential's 117 sites", "r²SCAN": 0.08, "PBEsol": 0.08, "LAK": 0.04}, {"member": "number 61 of a learned potential's 117 sites", "r²SCAN": -0.005, "PBEsol": 0.008, "LAK": -0.052}, {"member": "number 83 of a learned potential's 117 sites", "r²SCAN": 0.041, "PBEsol": 0.051, "LAK": -0.02}, {"member": "number 106 of a learned potential's 117 sites", "note": "The guest moved by 0.5 Å from the potential's site, and may now be at another of this series.", "r²SCAN": 0.07, "PBEsol": 0.07, "LAK": 0.04}], "agreement": {"margin": 0.03, "all methods": {"on_each_member's_sign": {"agree": 2, "disagree": 0, "too_close_to_tell": 6}, "on_each_pair's_order": {"agree": 12, "disagree": 0, "too_close_to_tell": 16}}, "PBEsol against r²SCAN": {"on_each_member's_sign": {"agree": 3, "disagree": 0, "too_close_to_tell": 5}, "on_each_pair's_order": {"agree": 14, "disagree": 0, "too_close_to_tell": 14}, "mean_difference": 0.00813, "mean_absolute_difference_as_percent_of_the_mean_size": null, "mean_absolute_difference_in_changes_between_members_as_percent_of_their_mean_size": 16.0}, "LAK against r²SCAN": {"on_each_member's_sign": {"agree": 2, "disagree": 0, "too_close_to_tell": 6}, "on_each_pair's_order": {"agree": 13, "disagree": 0, "too_close_to_tell": 15}, "mean_difference": -0.0455, "mean_absolute_difference_as_percent_of_the_mean_size": null, "mean_absolute_difference_in_changes_between_members_as_percent_of_their_mean_size": 35.1}}}, {"quantity": "the segregation energy from the bulk, in eV for each guest, which favours the boundary if negative", "methods_and_checks": ["Plane-wave DFT, of one flat boundary in a small repeat, which r²SCAN relaxed from learned potentials' proposals. Clean, it has about 1.6 fΩ m² in r²SCAN. A resistance is from the Landauer transmission, and leaves out the perfect crystals' ballistic one. We found no usable measurement of what a known amount of an impurity adds to a boundary's resistance. On elemental metals' clean boundaries this method missed its lab check, as in earlier studies, since real polycrystals resisted up to several times as much. These energies haven't been compared with measurements."], "members": [{"member": "number 1 of a learned potential's 117 sites", "r²SCAN": -3.78, "PBEsol": -3.58, "RPBE": -3.45}, {"member": "number 2 of a learned potential's 117 sites", "r²SCAN": -3.32, "PBEsol": -3.15, "RPBE": -3.07}, {"member": "number 3 of a learned potential's 117 sites", "r²SCAN": -3.35, "PBEsol": -3.18, "RPBE": -3.1}, {"member": "number 15 of a learned potential's 117 sites", "r²SCAN": -2.65, "PBEsol": -2.52, "RPBE": -2.43}, {"member": "number 38 of a learned potential's 117 sites", "r²SCAN": -2.06, "PBEsol": -2.04, "RPBE": -1.93}, {"member": "number 61 of a learned potential's 117 sites", "r²SCAN": -1.42, "PBEsol": -1.32, "RPBE": -1.29}, {"member": "number 83 of a learned potential's 117 sites", "r²SCAN": -1.0, "PBEsol": -0.88, "RPBE": -0.81}, {"member": "number 106 of a learned potential's 117 sites", "note": "The guest moved by 0.5 Å from the potential's site, and may now be at another of this series.", "r²SCAN": -1.15, "PBEsol": -1.14, "RPBE": -1.05}], "agreement": {"margin": 0.1, "all methods": {"on_each_member's_sign": {"agree": 8, "disagree": 0}, "on_each_pair's_order": {"agree": 27, "disagree": 0, "too_close_to_tell": 1}}, "PBEsol against r²SCAN": {"on_each_member's_sign": {"agree": 8, "disagree": 0}, "on_each_pair's_order": {"agree": 27, "disagree": 0, "too_close_to_tell": 1}, "mean_difference": 0.115, "mean_absolute_difference_as_percent_of_the_mean_size": 4.9, "mean_absolute_difference_in_changes_between_members_as_percent_of_their_mean_size": 6.3}, "RPBE against r²SCAN": {"on_each_member's_sign": {"agree": 8, "disagree": 0}, "on_each_pair's_order": {"agree": 27, "disagree": 0, "too_close_to_tell": 1}, "mean_difference": 0.2, "mean_absolute_difference_as_percent_of_the_mean_size": 8.5, "mean_absolute_difference_in_changes_between_members_as_percent_of_their_mean_size": 7.1}}}]}